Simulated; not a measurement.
{"formula": "Ag4RhF7", "space_group": "F-43m", "property": "large polarons", "method": {"name": "r²SCAN, by Fröhlich's model and Feynman's solution of it, from the band masses, the Born charges and the vibrations at Γ", "program": "dft", "known_error": "In our tests on six simple semiconductors and halides, the electrons' coupling lay within 20% of the value that follows from measurements in five (listed by Devreese, arXiv:cond-mat/0004497) and was half of it in CuCl (whose measured phonon we took from memory), and holes, edges of d or f bands and compounds of Pb, Bi or Po weren't tested."}, "notes": ["Masses are in electron masses, at the polar phonons' energy from each band edge, and α is the Fröhlich coupling. The model leaves out short-range forces, which can trap a carrier whatever its α.", "The remaining notes are on the crystal's structure and ground state.", "r²SCAN puts Cu's and Ag's filled d levels too high, so such a compound's gap is typically 1 to 2 eV too narrow, and can close."], "caution": "Some of these results are doubtful; see the notes after them.", "structure": {"cell": {"a": 9.595}, "sites": [["Ag", "16e", 0.3894, 0.3894, 0.3894], ["Rh", "4a", 0, 0, 0], ["F", "4c", 0.25, 0.25, 0.25], ["F", "24f", 0.2072, 0, 0]], "relaxed_in": "r²SCAN", "starting_structure": "a calculated one, made by putting other elements into a structure from the Materials Project or the Crystallography Open Database and relaxing it with the learned potential PET-OMat"}, "values": {"electron_frohlich_coupling": null, "electron_polaron_binding_meV": null, "electron_polaron_mass_m_e": null, "hole_frohlich_coupling": null, "hole_polaron_binding_meV": null, "hole_polaron_mass_m_e": null, "mean_longitudinal_polar_phonon_meV": null}, "ground_state": {"method": "r²SCAN", "program": "dft", "energy_above_hull_meV_per_atom": 108, "magnetic_order": "none"}, "notes_on_the_results": {"notes": ["A vibration at Γ is imaginary, at 41i cm⁻¹, so the crystal would distort. That vibration's kinetic energy is 54% Ag and 46% F.", "ε∞ is 3.47. What follows is for the undistorted crystal, and leaves out any vibration that stays imaginary with the long wave's own field. By the others, 1/ε∞ − 1/ε₀, as a mean over directions, is 0.136. The longitudinal polar modes that screen most lie between 15 and 68 meV. One mean stands for them only roughly. Of all this, only ε∞ counts as a value.", "Electrons, at X: the conductivity mass is 0.63, and α uses ⟨√m⟩² = 0.63. Summed over the polar modes, α is 2.44, and with a mean phonon of 32 meV the length √(ħ/2mω) is 13.8 Å. The polaron is bound by 79.5 meV, and its mass is 1.0. Another valley at Γ, 0.11 eV further from the gap, is left out. None of these numbers for the electrons counts as a value, since the crystal would distort.", "Holes, at X: their bands are flat in some direction, so they have no mass, and the model doesn't apply.", "With so narrow a calculated gap, ε∞ and a light band's mass can be far off, and the polarons' values with them."]}, "run_times": {"this_property": ["r²SCAN DFPT Γ-point phonons, permittivity and Born charges with their ground state (12 atoms, 6×6×6 k-mesh, further k-points of its own for the field's response): 97 s on 16 vCPUs (AMD EPYC).", "r²SCAN single point with band energies, 4 runs (12 atoms, 5×5×5 k-mesh): from 9 s (bands at 2 k-points) to 34 s (bands at 56 k-points) on 4 vCPUs (Intel Xeon), summing to 64 s.", "Together these used 30 vCPU-minutes."]}}